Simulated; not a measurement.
{"material": "A free film of antipolar orthorhombic (Pbca) HfO2 with (210) faces, 8 layers of cations thick, at its crystal's own lattice, with 3 × (H2O taken up) on each face of the cell", "series": ["A free film of antipolar orthorhombic (Pbca) HfO2 with (210) faces, 8 layers of cations thick, at its crystal's own lattice, with both faces ended alike. What changes is the ending.", "A free film of a compound in the phase antipolar orthorhombic (Pbca) with (210) faces, 8 layers of cations thick, at its crystal's own lattice, with 3 × (H2O taken up) on each face of the cell. What changes is the compound.", "A free film of antipolar orthorhombic (Pbca) HfO2 with (210) faces, 8 layers of cations thick, at its crystal's own lattice, with n × (H2O taken up) on each face of the cell. What changes is the number n."], "method": "Plane-wave PAW DFT in VASP 6.6.1, with static nuclei and a 600 eV cutoff, on a neutral periodic film of Hf32O70H12 with 14 Å of vacuum and a dipole correction. It was cut from the crystal's r²SCAN+rVV10 structure (indexed on a cell of 9.976, 5.215 and 5.042 Å at 90.0°, 90.0° and 90.0°), with a face of 5.042 × 14.434 Å at 90.0°. Energies are on a 2×1 k-mesh that is shifted off Γ. Levels are on a 2×2 one with Γ, which can miss a band's edge, and so are HSE06's energies, as differences from r²SCAN+rVV10's. One-shot HSE06 is HSE06's energy and levels on r²SCAN+rVV10's orbitals, without self-consistency. There is no vibrational energy, substrate or electrode. The learned potential PET-MAD, with an electrostatic term of ours, relaxed 958 arrangements of a face on 2 cuts of the crystal, with the inside held, and then 64 whole films. It also relaxed 1 start made from the forms that like films take at another thickness or strain, in a smaller cell or in a like compound. With steps from PET-MAD, r²SCAN+rVV10 relaxed 3 structures, and this is the lowest that keeps the phase. The others ended +0.06 and +0.08 eV from it. No larger cell was searched, and no other phase unless this film or a like one fell into it. Every atom was free, with no symmetry. The other functionals' values are single points on that structure and on its crystal's. By our own marks, a film keeps its phase if at most a twentieth of its middle layers' bonds break, as few are new, and as vectors they lie within 0.35 Å of the crystal's on average. A bond that moves by over 1.2 Å counts as broken.", "known_errors": ["r²SCAN+rVV10's adsorption energies of water, with no vibrations, against 10 heats measured on oxides' powders: 39% off on average (our mark is 25%), and 10 are too large in size; the changes between them are 59% off (mark 50%), and 26 of 33 go the right way. This missed our marks.", "r²SCAN+rVV10's adsorption energies of water and ammonia, with no vibrations, against 6 from thermal desorption off single faces of TiO2 and MgO: 24% off on average (our mark is 25%), and 5 are too large in size; the changes between them are 40% off (mark 50%), and 6 of 6 go the right way. This met our marks.", "r²SCAN+rVV10's surface energies with water, against 7 measured on powders: 62% off on average (our mark is 25%), and 0 are too large in size; the changes between them are 92% off (mark 50%), and 13 of 17 go the right way. This missed our marks.", "The crystals' ionisation energies in HSE06, one-shot or self-consistent, against 9 from photoemission on oxides and GaN: 7% off on average (our mark is 10%), and 3 are too large in size; the changes between them are 71% off (mark 50%), and 24 of 27 go the right way. This missed our marks.", "A search with twice the effort, from another seed, found a lower form, by over 0.02 J/m², in 3 of 34 films with an ending or moved ions that keep their phase. The largest gain was 0.09 J/m², or 8% of their mean surface energy.", "The records give the forms so found, but a film with no such start may have missed as much.", "With hydrogen on the faces, the levels depend on which of several nearly tied arrangements is lowest. In 33 of our first 94 watered films with several forms, those within 0.1 eV of each other differed by over 0.5 eV in the vacuum's step, and by up to 1.9 eV, or 30% of an ionisation energy.", "In PBEsol, Quantum ESPRESSO's energies for each area differ from VASP's by 1.1% on average, in 82 of our bare films.", "On average over the 348 of our bare HfO2 films that had both, one-shot HSE06 differs from self-consistent HSE06 by 0.3% in the energy for each area, +0.05 eV (+0.6%) in the ionisation energy and +0.13 eV (+2.5%) in the gap.", "Another code, our DFT code, with its own PAW files, puts the polar, antipolar and tetragonal crystals' r²SCAN+rVV10 energies over the monoclinic's within 2.1 meV per cation of VASP's, and within 3.5%."], "thickness_at_the_crystal's_density_nm": 1.44, "r²SCAN+rVV10_phase": "Of the 156 bonds that its middle has as cut, it has broken 0, and it has made 0 new. As vectors they lie 0.05 Å from the crystal's. The coordination there is 6.8. So it keeps its phase.", "energies": {"about": "The film's energy over that of its crystal and the gases, for the area of its two faces, so it's their mean. The cell takes up 6 H2O, as free molecules at 0 K.", "surface_energy_J_per_m2": {"r²SCAN+rVV10": 0.685, "r²SCAN": 0.513, "PBEsol": 0.475, "LDA": 0.467, "one-shot HSE06": 0.466, "spread_as_percent_of_the_main_value": 32}, "the_compound's_usual_phase": "monoclinic (P2₁/c)", "the_film's_energy_over_that_phase's_crystal_and_the_gases_meV_per_cation": {"r²SCAN+rVV10": 218.3, "r²SCAN": 189.7, "PBEsol": 177.2, "LDA": 161.4, "one-shot HSE06": 189.3}, "its_own_crystal's_part_of_that_meV_per_cation": {"r²SCAN+rVV10": 24.0, "r²SCAN": 44.1, "PBEsol": 42.3, "LDA": 28.9, "one-shot HSE06": 56.9}, "coverage": "4.12 × (H2O taken up) per nm²", "energy_of_the_change_from_the_bare_film_eV": {"for": "each (H2O taken up)", "r²SCAN+rVV10": -2.084, "r²SCAN": -1.955, "PBEsol": -1.798, "LDA": -2.107, "one-shot HSE06": -1.792, "methods_agree_on_the_sign": "yes"}}, "r²SCAN+rVV10_stress": {"about": "The film's stress beyond its crystal's, as the mean of its two faces. It's positive where a face would shrink, and x is along the cell's first axis.", "surface_stress_N_per_m": {"xx": -1.38, "yy": 0.56, "xy": 0.0}}, "levels_eV": {"the_top's_vacuum_over_the_bottom's": {"r²SCAN+rVV10": -0.01, "r²SCAN": -0.01, "PBEsol": -0.01, "LDA": -0.01}, "about_the_edges": "Against the vacuum beside each face. The film's own edges are its last filled and first empty levels, wherever in the film they lie. The crystal's edges are those of the bulk, placed by the mean potential at the middle layers' cations, so they leave out surface states and confinement.", "the_film's_own_edges": {"r²SCAN+rVV10": {"top": {"ionisation_energy": 6.3, "electron_affinity": 1.79}, "bottom": {"ionisation_energy": 6.31, "electron_affinity": 1.8}, "gap": 4.51}, "one-shot HSE06": {"top": {"ionisation_energy": 7.07, "electron_affinity": 1.31}, "bottom": {"ionisation_energy": 7.08, "electron_affinity": 1.32}, "gap": 5.76}}, "the_crystal's_edges": {"r²SCAN+rVV10": {"top": {"ionisation_energy": 6.75, "electron_affinity": 1.83}, "bottom": {"ionisation_energy": 6.76, "electron_affinity": 1.84}, "gap": 4.92}, "one-shot HSE06": {"top": {"ionisation_energy": 7.51, "electron_affinity": 1.33}, "bottom": {"ionisation_energy": 7.52, "electron_affinity": 1.34}, "gap": 6.18}}, "change_in_the_crystal's_ionisation_energy_from_the_bare_film_as_the_faces'_mean": {"r²SCAN+rVV10": 0.37, "one-shot HSE06": 0.36, "methods_agree_on_the_sign": "yes"}}, "r²SCAN+rVV10_structure": {"about": "Coordinations are Hoppe's effective ones, with their weighted bond lengths. An anion's charge is Bader's, with its hydrogens'. A face's anions are those down to 1.2 Å under its outer layer of cations.", "space_group_within_0.05_A": "P2_1", "its_cut_leaves_two_like_faces": true, "the_crystal": {"coordination": 6.9, "bond_A": 2.132, "bader_charge_e": 2.66, "anions": ["8 O on 3 cations at 2.10 Å, -1.33 e", "8 O on 4 cations at 2.17 Å, -1.34 e"]}, "layers_of_cations_from_the_top": {"coordination": [6.0, 6.8, 6.8, 6.9, 6.9, 6.8, 6.8, 6.0], "bond_A": [2.089, 2.131, 2.129, 2.133, 2.133, 2.129, 2.131, 2.089], "bader_charge_e": [2.64, 2.67, 2.66, 2.66, 2.66, 2.66, 2.67, 2.64]}, "spacings_between_them_A": [1.504, 2.081, 1.539, 2.067, 1.539, 2.081, 1.504], "their_changes_from_the_crystal's_percent": [-2.9, 1.2, -0.7, 0.5, -0.7, 1.2, -2.9], "each_face's_anions_and_any_foreign_ones_inside": {"top": ["7 O on 3 cations at 2.09 Å, -1.31 e", "3 OH on 1 cation at 1.98 Å, -0.67 e", "2 OH on 2 cations at 2.17 Å, -0.69 e", "1 OH on 3 cations at 2.27 Å, -0.69 e"], "bottom": ["7 O on 3 cations at 2.09 Å, -1.31 e", "3 OH on 1 cation at 1.98 Å, -0.67 e", "2 OH on 2 cations at 2.17 Å, -0.69 e", "1 OH on 3 cations at 2.27 Å, -0.69 e"]}, "cell_A": [[5.042, 0.0, 0.0], [0.0, 14.434, 0.0], [0.0, 0.0, 31.9]], "fractional_positions": {"H": "0.6783 0.2314 0.7804; 0.8872 0.7232 0.7793; 0.7967 0.0680 0.7629; 0.3009 0.0586 0.7295; 0.3636 0.8526 0.7289; 0.1150 0.5857 0.7273; 0.6140 0.5193 0.2726; 0.8631 0.2525 0.2710; 0.8009 0.0462 0.2704; 0.2935 0.0370 0.2370; 0.3869 0.3820 0.2206; 0.1739 0.8737 0.2196", "O": "0.7112 0.1970 0.7553; 0.8511 0.6932 0.7532; 0.8355 0.0057 0.7530; 0.4961 0.8457 0.7072; 0.1079 0.5420 0.7044; 0.3638 0.0341 0.7032; 0.9910 0.3525 0.7021; 0.5028 0.3642 0.6998; 0.9873 0.8590 0.6965; 0.6085 0.6044 0.6814; 0.8828 0.1113 0.6781; 0.3770 0.2115 0.6662; 0.1273 0.7098 0.6647; 0.5020 0.9686 0.6371; 0.6155 0.7750 0.6366; 0.0033 0.9665 0.6358; 0.5006 0.4628 0.6350; 0.0029 0.4687 0.6350; 0.8802 0.2754 0.6345; 0.5001 0.1142 0.5917; 0.9962 0.6141 0.5915; 0.1201 0.8052 0.5904; 0.3717 0.3045 0.5898; 0.4964 0.6208 0.5895; 0.0013 0.1206 0.5885; 0.6215 0.8704 0.5625; 0.8701 0.3703 0.5607; 0.1253 0.9736 0.5512; 0.3697 0.4746 0.5510; 0.5004 0.7230 0.5247; 0.9953 0.2230 0.5238; 0.6272 0.0393 0.5235; 0.8684 0.5402 0.5227; 0.9997 0.7296 0.5219; 0.4944 0.2286 0.5213; 0.9943 0.8765 0.4786; 0.4996 0.3754 0.4780; 0.3682 0.5649 0.4772; 0.1270 0.0658 0.4765; 0.4953 0.8820 0.4761; 0.0003 0.3821 0.4752; 0.8695 0.6305 0.4489; 0.6251 0.1315 0.4487; 0.3699 0.7348 0.4392; 0.1213 0.2347 0.4374; 0.5010 0.9844 0.4114; 0.9961 0.4843 0.4105; 0.8715 0.8006 0.4101; 0.6199 0.2999 0.4095; 0.4959 0.4910 0.4084; 0.9999 0.9909 0.4082; 0.3797 0.8296 0.3654; 0.0001 0.6423 0.3649; 0.5024 0.6364 0.3649; 0.5028 0.1386 0.3641; 0.1150 0.3301 0.3633; 0.0015 0.1364 0.3628; 0.6267 0.3952 0.3352; 0.8764 0.8936 0.3337; 0.3822 0.9938 0.3218; 0.1079 0.5006 0.3185; 0.4866 0.2460 0.3034; 0.0021 0.7409 0.3001; 0.4903 0.7526 0.2978; 0.8627 0.0710 0.2967; 0.6072 0.5631 0.2955; 0.9953 0.2594 0.2927; 0.3325 0.0993 0.2468; 0.3504 0.4119 0.2467; 0.2086 0.9081 0.2446", "Hf": "0.7366 0.2414 0.6962; 0.7777 0.7338 0.6948; 0.7592 0.9773 0.6943; 0.7580 0.4670 0.6866; 0.2444 0.3438 0.6497; 0.2527 0.8492 0.6472; 0.2401 0.0881 0.6433; 0.2615 0.5870 0.6430; 0.7533 0.9958 0.5838; 0.7435 0.4950 0.5813; 0.7513 0.7371 0.5788; 0.7427 0.2356 0.5784; 0.2422 0.6087 0.5347; 0.2529 0.1069 0.5342; 0.2445 0.3474 0.5305; 0.2522 0.8487 0.5301; 0.7521 0.2563 0.4698; 0.7444 0.7577 0.4695; 0.7528 0.9981 0.4657; 0.7421 0.4964 0.4652; 0.2425 0.8694 0.4216; 0.2511 0.3679 0.4211; 0.2431 0.6101 0.4186; 0.2530 0.1093 0.4161; 0.7610 0.5181 0.3569; 0.7396 0.0170 0.3566; 0.7521 0.2558 0.3526; 0.7438 0.7612 0.3502; 0.2574 0.6381 0.3133; 0.2584 0.1277 0.3056; 0.2771 0.3713 0.3051; 0.2359 0.8636 0.3038"}}, "run_times": ["a crystal's r²SCAN+rVV10 relaxation in VASP, with steps from PET-MAD, 2 runs (12 to 24 atoms): 473 to 482 s each on 16 vCPUs (AMD EPYC).", "a search of the faces with the learned potential PET-MAD, 7 runs (96 to 114 atoms): 353 to 958 s each on 16 vCPUs (AMD EPYC).", "a film's r²SCAN+rVV10 relaxation in VASP, with steps from PET-MAD, 5 runs (96 to 114 atoms): 719 to 2,292 s each on 32 vCPUs (AMD EPYC, Intel Xeon).", "relaxations with the learned potential PET-MAD, 5 runs (96 to 114 atoms): 31 to 70 s each on 8 vCPUs (AMD EPYC, Intel Xeon).", "a film's single points in VASP, in r²SCAN+rVV10, r²SCAN, PBEsol and the LDA, with Bader's charges by critic2, 2 runs (96 to 114 atoms): 1,874 to 2,793 s each on 32 vCPUs (AMD EPYC).", "a film's one-shot HSE06 single point in VASP, after one in r²SCAN+rVV10, 2 runs (96 to 114 atoms): 2,486 to 3,661 s each on 32 vCPUs (AMD EPYC).", "a crystal's single points in VASP, in r²SCAN+rVV10, r²SCAN, PBEsol and the LDA, with Bader's charges by critic2, 3 runs (12 to 24 atoms): 176 to 404 s each on 16 vCPUs (AMD EPYC).", "a crystal's one-shot HSE06 single point in VASP, after one in r²SCAN+rVV10, 2 runs (24 atoms): 238 to 648 s each on 16 vCPUs (AMD EPYC).", "a crystal's one-shot HSE06 single point in VASP, after one in r²SCAN+rVV10 (12 atoms): 135 s on 8 vCPUs (AMD EPYC).", "a molecule's r²SCAN+rVV10 relaxation in VASP, and its single points in the other functionals (3 atoms): 457 s on 16 vCPUs (AMD EPYC)."]}